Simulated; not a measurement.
{"formula": "Zr6ZnTe2", "space_group": "P-62m", "property": "orbital make-up of the electronic states", "method": {"name": "r²SCAN, with Löwdin's projections of the states", "program": "our DFT code", "known_error": "In our tests on 61 crystals, our DFT code and VASP agreed within 0.05 eV on a centre and 1 point on a share nine times in ten, but another choice of orbitals often changes a share by 10 to 60% of itself, and typically moves a centre by 0.1 eV, or by 0.3 for an early metal's d and 0.7 for a metal's p."}, "notes": ["Our DFT code projects the states on free atoms' orbitals, made orthogonal by Löwdin's method, and our own script averages over energy, so counts and shares are approximate.", "A shell's centre is the mean energy of the middle 80% of its filled states, over all its element's atoms, and its marks are the means around their 10% and 90% points. Its count includes its share of the bonds, so a formally empty shell has one too.", "In our tests against measurement (in arXiv:1505.05245 and arXiv:2007.11150), r²SCAN put the d states of Zn and Cd 1.6 to 3.2 eV too high.", "Energies are from the Fermi level, and states are counted down to −17 eV. A shell may have gaps between its marks, so its centre is a mean and needn't be a level. Weight in a distant band can pull a mark far out, and the centre too.", "Densities of states are of both spins, and are converged to about 5%, except beside narrow peaks and in dips. Those at the Fermi level are averaged over about 0.1 eV, so beside a steep edge they take in its tail.", "The rest of the states lies in shells that aren't named, such as most elements' outer s, or in no orbital, as between the atoms. Most metals' empty p shells aren't projected on, so their neighbours' counts and shares take in part of that weight.", "These states are calculated without spin–orbit coupling, which would split Te 5p."], "structure": {"cell": {"a": 7.613, "c": 3.915}, "sites": [["Zr", "3f", 0.4078, 0, 0], ["Zr", "3g", 0.7577, 0, 0.5], ["Zn", "1a", 0, 0, 0], ["Te", "2d", "1/3", "2/3", 0.5]], "relaxed_in": "r²SCAN", "starting_structure": "a calculated one from the Alexandria database"}, "values": {"filled_shells": {"Zr 4d": {"electrons_per_atom": 3.3, "centre_eV": -1.84, "lower_mark_eV": -5.5, "upper_mark_eV": -0.6}, "Zn 3d": {"electrons_per_atom": 9.9, "centre_eV": -7.4, "lower_mark_eV": -7.5, "upper_mark_eV": -7.3}, "Te 5s": {"electrons_per_atom": 1.6, "centre_eV": -13.3, "lower_mark_eV": -13.7, "upper_mark_eV": -12.1}, "Te 5p": {"electrons_per_atom": 4.2, "centre_eV": -5.25, "lower_mark_eV": -6.3, "upper_mark_eV": -3.3}}, "states_at_the_fermi_level_per_eV_per_atom": 0.41, "mean_states_per_eV_per_atom_in_ranges_from_the_fermi_level": {"−1.5 to 0 eV": 0.91, "−0.3 to 0 eV": 0.34, "0 to 0.3 eV": 0.69, "0 to 1.5 eV": 0.77}, "shares_at_the_fermi_level_percent": {"Zr 4d": 87, "Te 5p": 3, "the rest": 9}, "states_at_the_fermi_level_per_eV_per_atom_of_its_element": {"Zr 4d": 0.53, "Zn 3d": 0.017, "Te 5s": 0.003, "Te 5p": 0.055}}, "ground_state": {"method": "r²SCAN", "program": "our DFT code", "energy_above_hull_meV_per_atom": 0, "magnetic_order": "none"}, "notes_on_the_results": {"notes": ["Within 1.5 eV of the Fermi level the density of states, per eV and atom and averaged over about 0.1 eV, is highest (1.81) at −1.05 eV. It stays above half of that from −1.68 to −0.68 eV, which reaches beyond those 1.5 eV. Within 1.5 eV of the Fermi level it is lowest (0.29) at −0.30 eV."]}, "run_times": {"this_property": ["Our DFT code, r²SCAN single point with density of states (9 atoms, 324 k-points, 1,700-point k-mesh for the density of states): 25 s on 16 vCPUs (AMD EPYC)."]}}